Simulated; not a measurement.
{"formula": "LaRhTeO6", "space_group": "P-31c", "property": "Bader charges", "method": {"name": "r²SCAN, with Bader's analysis of the density", "program": "our DFT code", "known_error": "In our tests on over 100 crystals, our DFT code's and VASP's mean charges of an element differed by 0.01 e in the median, and by about 0.3 e at most, in perchlorates, where our DFT code's match a calculation with all the electrons."}, "notes": ["A Bader charge is not an oxidation state: in a salt it's usually smaller, and in an alloy it also counts how the atoms share the space.", "Our own script averages the atoms' charges, and gives any maximum of the density on a bond between two like atoms of a non-metal or metalloid to those atoms.", "The values leave out spin–orbit coupling.", "The remaining notes are on the crystal's structure and ground state.", "In our tests on compounds of Rh, Ir, Pd, Pt or Au with oxygen or a halogen, the gap in r²SCAN was typically 30 to 50% narrower than HSE06's, which may itself be too wide."], "structure": {"cell": {"a": 5.238, "c": 10.396}, "sites": [["La", "2b", 0, 0, 0], ["Rh", "2c", "1/3", "2/3", 0.25], ["Te", "2d", "2/3", "1/3", 0.25], ["O", "12i", 0.0135, 0.3723, 0.6457]], "relaxed_in": "r²SCAN", "starting_structure": "a calculated one from the Alexandria database"}, "values": {"mean_charges_e": {"La": 2.31, "Rh": 1.41, "Te": 3.35, "O": -1.18}, "mean_basin_volumes_Å3": {"La": 19.3, "Rh": 12.1, "Te": 8.7, "O": 13.9}}, "ground_state": {"method": "r²SCAN", "program": "our DFT code", "energy_above_hull_meV_per_atom": 0, "magnetic_order": "none"}, "run_times": {"this_property": ["Our DFT code, r²SCAN single point with Bader charges (18 atoms, 196 k-points): 28 s on 4 vCPUs (AMD EPYC)."]}}